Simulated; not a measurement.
{"formula": "NiIr2Se5", "space_group": "Cmcm", "property": "a calculation that gave no result", "of": {"calculation": "magnetocrystalline anisotropy", "settings": {"functional": "r2SCAN", "self-consistent": false}}, "method": {"name": "magnetocrystalline anisotropy, for the crystal as relaxed in r²SCAN+rVV10", "program": "dft"}, "notes": ["The remaining notes are on the crystal's structure and ground state.", "Without a U, r²SCAN+rVV10 can turn an insulating sulfide or selenide with moments into a metal, as r²SCAN did GaV₄S₈ in our tests, though most such metals had no gap in HSE06 either.", "r²SCAN+rVV10 can give a metal moments that are too large, or that the real one lacks, and can choose the wrong order."], "structure": {"cell": {"a": 3.601, "b": 12.258, "c": 15.158}, "sites": [["Ni", "4c", 0, 0.2024, 0.25], ["Ir", "8f", 0, 0.2814, 0.6057], ["Se", "4c", 0, 0.8278, 0.25], ["Se", "8f", 0, 0.0834, 0.1384], ["Se", "8f", 0, 0.3428, 0.0514]], "relaxed_in": "r²SCAN+rVV10", "starting_structure": "a calculated one from the Open Quantum Materials Database"}, "ground_state": {"method": "r²SCAN+rVV10", "program": "dft", "energy_above_hull_meV_per_atom": 120, "magnetic_order": "antiferromagnetic"}, "notes_on_the_results": {"notes": ["The anisotropy is not settled, since the finest k-mesh gives K = 1.23 MJ/m³, but only to within about 0.63. Spin–orbit coupling is added to the collinear state by second variation. In r²SCAN the spin moments within atomic spheres are Ni ±0.61, Ir ±0.13, Se1 ±0.05 μB. The finest k-mesh has 4,860 points, with 183 empty bands and a smearing of 0.1 eV.", "The remaining notes are on the crystal's structure and ground state.", "Spin–orbit coupling takes the ground state's density of states at the Fermi level from 0.48 to 0.60 per eV per atom."]}, "run_times": {"this_calculation": ["r²SCAN single point with force-theorem magnetic anisotropy, 2 runs (16 atoms, 180 k-points, spin-polarised): 3.6 min and 13 min (1,440-point k-mesh for the non-self-consistent bands) on 16 vCPUs (AMD EPYC).", "r²SCAN single point with force-theorem magnetic anisotropy (16 atoms, 180 k-points, 4,860-point k-mesh for the non-self-consistent bands, spin-polarised): 21 min on 32 vCPUs (AMD EPYC).", "pymatgen, Ewald sums of magnetic dipoles: 1 s on 4 vCPUs (AMD EPYC).", "Together these used 16 vCPU-hours."]}}